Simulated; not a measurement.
{"formula": "Rb3PuBr6", "space_group": "P2_1/c", "property": "refractive index and optical absorption", "method": {"name": "r²SCAN+rVV10 by independent particles, moved to HSE06's gap, without excitons, local fields, phonons or spin–orbit coupling", "program": "dft", "known_error": "We have no test on magnets, and in our tests on 54 other crystals with direct gaps over 1.2 eV, it missed the refractive index measured below the gap by 3% on average."}, "notes": ["Spin–orbit coupling, which is left out, splits a partly filled f shell, and may change the gap and this spectrum markedly.", "The onsets share the error of HSE06's gap. We have no test on such magnets, and in our tests on four magnetic dioxides of actinides HSE06 missed the measured gap by 0.3 eV on average.", "Coordinates of k are in the reciprocal axes of the conventional cell.", "The remaining notes are on the crystal's structure and ground state.", "A partly filled 5f shell has several states in r²SCAN, and a calculation can end in one that is up to 0.1 eV per atom above the lowest, with another gap and another ranking of the magnetic orders.", "r²SCAN puts the filled 5f levels of plutonium too high and the empty ones too low, so the real gap may be much wider than r²SCAN's, as it was by 1.5 to 2 eV in our tests of three dioxides.", "With spin–orbit coupling a gap in r²SCAN+rVV10 is usually too narrow, so it needn't be nearer the real one than the gap without.", "r²SCAN+rVV10 can choose the wrong magnetic order, or give one to a crystal that really has none."], "caution": "Some of these results are doubtful; see the notes after them.", "values": {"refractive_index_at_long_wavelengths": 1.63, "electronic_permittivity": 2.66, "refractive_index_at_589_nm": 1.65, "birefringence_at_long_wavelengths": 0.007, "birefringence_at_589_nm": 0.007, "abbe_number": 47, "onset_of_direct_absorption_at_1_per_μm_eV": 5.5, "onset_above_band_gap_eV": 1.89, "onset_of_direct_absorption_at_10_per_μm_eV": 6.16, "direct_absorption_at_589_nm_per_μm": 0, "efficiency_of_an_ideal_solar_cell_0.5_μm_thick_by_direct_absorption_percent": 0.0}, "structure": {"cell": {"a": 7.82, "b": 8.738, "c": 13.416, "beta": 122.45}, "sites": [["Rb", "2a", 0, 0, 0], ["Rb", "4e", 0.2056, 0.0905, 0.7451], ["Pu", "2d", 0.5, 0, 0.5], ["Br", "4e", 0.1456, 0.1676, 0.4473], ["Br", "4e", 0.271, 0.7169, 0.425], ["Br", "4e", 0.4075, 0.0589, 0.2666]], "relaxed_in": "r²SCAN+rVV10", "starting_structure": "a calculated one from the Alexandria database"}, "ground_state": {"method": "r²SCAN+rVV10", "program": "dft", "energy_above_hull_meV_per_atom": 32, "magnetic_order": "ferromagnetic", "kind_of_order_is_decided_in_this_method": false}, "notes_on_the_results": {"notes": ["Every transition is moved up by 2.49 eV, which makes the least direct gap 3.62 eV, as in HSE06. That is also its band gap, to within 0.02 eV.", "The transition across r²SCAN+rVV10's least direct gap, at the zone-boundary point k = (0.5, 0, 0), is forbidden or nearly so: its Kane energy 2|p|²/m is under 0.01 eV. No transition at that point up to 3.0 eV higher has a mean Kane energy of 1 eV.", "Direct absorption that is under 1 per μm, but can still matter in a thick piece, begins at the least direct gap of 3.62 eV.", "Some polarisation reaches 1 per μm at 5.49 eV, and at 5.63 eV all of them do, a spread of 0.14 eV. The first polarisation lies along b and the last at 4° from c, 90° apart.", "Up to 11 eV, the mean ε₂, smoothed by 0.1 eV, has 7 peaks, of which the lowest in energy and the most prominent are 0.37 at 5.7 eV, 2.8 at 8.4 eV, 3.2 at 9.2 eV and 4.5 at 10.6 eV.", "The shift exceeds the gap that it corrects, so the strength of the absorption near the edge is uncertain. Where that absorption is strong, the index is uncertain too, even at long wavelengths. In a magnet one shift for all transitions is crude, and those within an ion's own shell, which colour many such crystals, are missing. With Pu, spin–orbit coupling could lower the edge by anything from almost nothing to about 1.2 eV, and no value from this spectrum is corrected for that. If p, d or f levels of Pu form a band edge, spin–orbit coupling mixes them, which can brighten a weak or forbidden transition, though not one that parity forbids, and can shrink the spread between polarisations. r²SCAN+rVV10 misplaces the f levels of Pu, so the transitions from or to them are unreliable.", "The remaining notes are on the crystal's structure and ground state.", "The ground state's moments on plutonium are the spins alone, without the orbital moments that spin–orbit coupling brings. The real moments on plutonium, and their order, may be quite different, or they may vanish.", "The magnetic order is undecided, since the lowest states are too close to rank with confidence."]}, "run_times": {"this_property": ["HSE06 single point with band energies, 2 runs (20 atoms, 12 k-points, bands at 7 k-points, spin-polarised): 12 to 18 min each on 32 vCPUs (Intel Xeon).", "PBEsol+U single point, 2 runs (20 atoms, 4 k-points, spin-polarised): 29 to 78 s each on 4 vCPUs (Intel Xeon).", "PBEsol+U search for the lowest filling of the orbitals (20 atoms, 4 k-points, spin-polarised, light settings): 2.8 min on 4 vCPUs (Intel Xeon).", "r²SCAN+rVV10 single point with independent-particle optics, 2 runs (20 atoms, 64 k-points, spin-polarised): 7.1 min (1 k-point for the optics, 59 empty bands) and 25 min (154 empty bands, k·p interpolation between the k-points) on 16 vCPUs (AMD EPYC).", "Together these used 25 vCPU-hours."]}}